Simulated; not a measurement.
{"formula": "VCrAl", "space_group": "C2/m", "property": "band gap", "method": {"name": "HSE06, without phonons or spin–orbit coupling", "program": "dft", "known_error": "In our tests on 44 magnetic insulators of 3d metals, HSE06 missed the measured gap, mostly an edge of absorption, by 0.7 eV on average, and was usually too wide."}, "notes": ["Whether the gap is direct is judged in the zone of the magnetic cell, which is twice as large as the crystal's primitive cell and folds its bands.", "HSE06 can open a false gap in a magnetic chalcogenide, pnictide or intermetallic compound of V, Cr, Fe, Co or Ni that is really a metal, or make a real gap far too wide: in one of our tests three times the measured one.", "The remaining notes are on the crystal's structure and ground state.", "r²SCAN puts the magnetic metals Cr, Fe and Co too low in energy beside many of their compounds, so one that has been made can seem unstable, most of all where that element is among its competing phases.", "r²SCAN can choose the wrong magnetic order, or give one to a crystal that really has none."], "caution": "The crystal's structure or ground state is in some doubt; see the notes after the results.", "structure": {"cell": {"a": 9.739, "b": 3.14, "c": 5.823, "beta": 107.98}, "sites": [["V", "4i", 0.1625, 0, 0.0731], ["Cr", "4i", 0.4927, 0, 0.7555], ["Al", "4i", 0.1628, 0, 0.592]], "relaxed_in": "r²SCAN", "starting_structure": "a calculated one from the Alexandria database"}, "values": {"band_gap_eV": 0.62, "gap_type": "indirect", "least_direct_gap_eV": 0.78}, "ground_state": {"method": "r²SCAN", "program": "dft", "energy_above_hull_meV_per_atom": 48, "band_gap_eV": 0.29, "magnetic_order": "antiferromagnetic"}, "notes_on_the_results": {"notes": ["The remaining notes are on the crystal's structure and ground state.", "Another structure of this formula, one from OQMD in space group I4mm, lies 24 meV per atom below the crystal.", "Calculated moments can open a gap as narrow as this crystal's in one that is really a metal, as r²SCAN's do in TaSe₂, though a real gap may also be wider."]}, "run_times": {"this_property": ["HSE06 single point with band energies, 3 runs (12 atoms, 54 k-points, spin-polarised): from 29 s (bands at 14 k-points) to 46 s (bands at 9 k-points) on 16 vCPUs (Intel Xeon), summing to 2.0 min.", "HSE06 single point (12 atoms, 54 k-points, spin-polarised): 22 s on 16 vCPUs (Intel Xeon).", "Together these used 37 vCPU-minutes."]}}